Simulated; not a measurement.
{"formula": "La3Ga2Si3", "space_group": "Cmcm", "property": "magnetic ground state among collinear orders", "method": {"name": "r²SCAN", "program": "dft", "known_error": "On metals with no moment on V to Ni or in an f shell in our tests, it told rightly whether a magnet has a net moment or is an antiferromagnet in 4 of 7, gave moments to 7 of 18 that have no magnetic order, and made weak magnets' moments several times too large. Its competing phases and elements may have used any of our builds. Put on one zero, their energies agreed within 0.13 meV per atom in nine of ten, but about one magnetic run in fifty ended in another state."}, "notes": ["The moments are spins alone, and a site's is that within a sphere whose radius is about 0.4 of its atom's shortest bond.", "A label such as La1 counts that element's sites, in the structure's order."], "caution": "Some of these results are doubtful; see the notes after them.", "values": {"magnetic_order": "ferromagnetic", "kind_of_order_is_decided_in_this_method": false, "net_moment_μB_per_formula_unit": 0.49, "magnetisation_T": 0.03, "site_moments_μB": {"La1": 0.07, "La2": 0.03}, "spin_polarisation_at_fermi_level_percent": -20, "list_of_orders": [{"order": "parallel spins", "energy_meV_per_magnetic_atom": 0}, {"order": "no moments", "energy_meV_per_magnetic_atom": 10.9}]}, "structure": {"cell": {"a": 4.217, "b": 11.411, "c": 15.733}, "sites": [["La", "4c", 0, 0.044, 0.25], ["La", "8f", 0, 0.3485, 0.0912], ["Ga", "8f", 0, 0.3613, 0.6187], ["Si", "4c", 0, 0.7651, 0.25], ["Si", "8f", 0, 0.0653, 0.0567]], "relaxed_in": "r²SCAN", "starting_structure": "a calculated one from the Alexandria database"}, "ground_state": {"method": "r²SCAN", "program": "dft", "energy_above_hull_meV_per_atom": 75}, "notes_on_the_results": {"notes": ["By their coarse meshes of k-points, the list's energies can be several meV off.", "The polarisation is averaged over about 0.1 eV, and is negative since it favours the minority spin.", "The magnetic order is undecided, since a rougher run with opposed spins, which are slight within the atomic spheres, ended near or below parallel spins and wasn't followed up. The values are for the lowest of the other states. DFT often gives a metal weak moments that the real one lacks, so this one's may not be real.", "No state is clearly lower than this one, of those found from seven collinear starts. The list's distances and energies, per magnetic atom, are from rougher runs with fewer k-points, on the structure relaxed from parallel spins. With the full k-points, and relaxed only where that promised a gain, the best other state lies 8.5 meV per magnetic atom higher. Most of the moment lies outside the spheres of the atoms that count as magnetic, so these energies aren't couplings between those atoms' spins. One rougher run, whose opposed spins are slight within the atomic spheres, ended 0.9 meV per magnetic atom above parallel spins, and isn't counted among the other states. So parallel spins may lead by less or not at all. The atoms that count as magnetic here are 1/3 of the La."]}}